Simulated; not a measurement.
{"formula": "NdTe3", "space_group": "Cmcm", "property": "relaxed structure and formation energy", "method": {"name": "r²SCAN+rVV10", "program": "our DFT code", "known_error": "On layered crystals in our tests, it missed measured formation enthalpies by 0.08 eV per atom and volumes by 1.9% on average. Its competing phases and elements may have used any of our builds. Put on one zero, their energies agreed within 0.13 meV per atom in nine of ten, but about one magnetic run in fifty ended in another state."}, "notes": ["The values with spin–orbit coupling rest on a further run, with no atom moved. All the others leave it out. The coupling's change in the states at the Fermi level is from a coarse mesh of k-points, which in our tests left it up to 0.06 per eV per atom off.", "The hull is built from a list of measured and predicted phases of these elements, in the same method. Most of those were relaxed by a learned potential and then loosely by DFT, which in a few left the potential's cell as it was.", "The states at the Fermi level are averaged over about 0.1 eV.", "A label such as Te1 counts that element's sites, in the structure's order.", "The formation energy is relative to double hcp Nd and trigonal Te.", "Our list of phases has no other structure of this formula, so none was compared.", "Nd is calculated as trivalent, with its 4f electrons held in the core, so their moment and levels are left out. Its PAW file is pslibrary's, regenerated with an added f projector that was set by agreement with VASP.", "Holding 4f in the core leaves false steps in formation energy from one lanthanide to the next. The energy above the hull mostly cancels these steps. A frozen 4f shell overstates the lanthanides' contraction.", "Its values with spin–orbit coupling are our DFT code's without it, plus the changes that VASP finds in r²SCAN, since our DFT code can't add it with our PAW files that hold 4f electrons in the core."], "structure": {"cell": {"a": 4.336, "b": 26.269, "c": 4.4}, "sites": [["Nd", "4c", 0, 0.169, 0.25], ["Te", "4c", 0, 0.2946, 0.25], ["Te", "4c", 0, 0.5713, 0.25], ["Te", "4c", 0, 0.9285, 0.25]], "relaxed_in": "r²SCAN+rVV10", "before_relaxation": {"source": "a measured one from the Crystallography Open Database", "space_group": "Cmcm", "cell": {"a": 4.402, "b": 25.72, "c": 4.36}, "sites": [["Nd", "4c", 0, 0.1693, 0.25], ["Te", "4c", 0, 0.2955, 0.25], ["Te", "4c", 0, 0.5706, 0.25], ["Te", "4c", 0, 0.9295, 0.25]]}}, "values": {"formation_energy_eV_per_atom": -1.165, "energy_above_hull_meV_per_atom": 0, "band_gap_eV": 0.0, "states_at_fermi_level_per_eV_per_atom": 0.2, "unenhanced_sommerfeld_coefficient_mJ_per_K2_per_mol_of_atoms": 0.47, "density_g_per_cm3": 6.99, "volume_Å3_per_atom": 31.32, "magnetic_order_without_4f_moments": "none", "formation_energy_with_spin_orbit_eV_per_atom": -1.155, "band_gap_with_spin_orbit_eV": 0.0, "states_at_fermi_level_with_spin_orbit_per_eV_per_atom": 0.24, "dimensions_of_bonding": 2, "is_polar": false, "nearest_neighbours_Å": {"Te–Te": 3.09, "Nd–Te": 3.23}, "neighbours": {"Nd": "9 Te at 3.23 to 3.38 Å", "Te1": "5 Nd (4 at 3.23 and 1 at 3.30 Å)", "Te2": "4 Te at 3.09 Å and 2 Nd at 3.36 Å", "Te3": "4 Te at 3.09 Å and 2 Nd at 3.38 Å"}, "lowest_mixture_of_other_formulas": [{"formula": "Nd2Te5", "space_group": "Cmcm", "share_of_atoms": 0.875, "formation_energy_eV_per_atom": -1.311, "structure_is_from": "the Materials Project"}, {"formula": "Te", "share_of_atoms": 0.125}], "energy_above_that_mixture_meV_per_atom": -18}, "measured": ["Measured at 500 K: a = 4.402 Å, b = 25.720 Å and c = 4.360 Å (Journal of the American Chemical Society, 2006; COD 4110942). That crystal was hot, and may have another form when cold. The relaxed one has no thermal expansion. The relaxed volume is 1.5% larger. In the measured cell, the relaxed fractional coordinates put every atom within 0.03 Å of its measured place.", "Measured on NdTe3 (Ama2): volume 30.64 Å³/atom (diffraction)."], "notes_on_the_results": {"notes": ["DFT reaches this structure both by itself and after a learned potential has taken the relaxation's first steps. No distortion of lower symmetry was looked for, except any that an order of spins or orbitals brings, so the crystal may be unstable against one.", "Through its 9 Te, Nd shares faces with 4 Nd, edges with 4 Nd, and corners with 4 Nd.", "The strongest bonds, judged by their lengths, form layers, and the shortest contact between those is Te–Te at 4.33 Å.", "No lower state came from starting with parallel spins."]}, "run_times": {"relaxation_and_ground_state": ["The learned potential PET-OMat, first guess at the structure, which DFT may not use (8 atoms): 10 s on 4 vCPUs (AMD EPYC).", "Our DFT code, r²SCAN+rVV10 single point, 5 runs (8 atoms): from 7 s (40 k-points, spin-polarised) to 19 s (120 k-points, spin-polarised, light settings) on 4 vCPUs (AMD EPYC), summing to 59 s.", "Our DFT code, r²SCAN+rVV10 relaxation, 2 runs (8 atoms): 13 s (243 k-points, 7 steps) and 21 s (480 k-points, 6 steps) on 16 vCPUs (AMD EPYC).", "Our DFT code, r²SCAN+rVV10 relaxation, 2 runs (8 atoms): 9 s (72 k-points, 4 steps) and 18 s (56 k-points, 6 steps) on 4 vCPUs (AMD EPYC).", "Our DFT code, r²SCAN+rVV10 single point with band energies (8 atoms, 243 k-points, bands at 182 k-points): 9 s on 16 vCPUs (AMD EPYC)."]}}